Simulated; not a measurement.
{"formula": "Li2V2Se3S", "space_group": "P3m1", "property": "electric field gradients and quadrupole couplings", "method": {"name": "r²SCAN", "program": "dft", "known_error": "In our tests on 74 crystals, none a known magnet or with a U, 83 quadrupole couplings lay typically 10% from the measured ones, but small ones can be far off, and in four salts with nearly degenerate d orbitals Fe's Mössbauer splittings were mostly 1.6 to 3 times too large."}, "notes": ["The gradients are for atoms at rest. Vzz is the tensor's principal value of largest size. A coupling is the size of eQVzz/h, for the isotope's tabulated quadrupole moment Q (Stone, IAEA, INDC(NDS)-0833, 2021). A site's number counts its element's sites in the structure's order.", "The gradients are those of the magnetic state, whose order, uneven filling of the orbitals or slight distortion can give a site a gradient or an asymmetry that the structure's symmetry forbids. Where it makes a site's atoms differ, the largest is given. An NQR line leaves out the hyperfine field of that order, which would split it.", "The remaining notes are on the crystal's structure and ground state.", "r²SCAN can choose the wrong magnetic order, or give one to a crystal that really has none."], "caution": "The crystal's structure or ground state is in some doubt; see the notes after the results.", "structure": {"cell": {"a": 3.464, "c": 13.176}, "sites": [["Li", "1a", 0, 0, 0], ["Li", "1a", 0, 0, 0.4911], ["V", "1a", 0, 0, 0.2322], ["V", "1a", 0, 0, 0.7433], ["Se", "1b", "1/3", "2/3", 0.624], ["Se", "1b", "1/3", "2/3", 0.8621], ["Se", "1c", "2/3", "1/3", 0.3529], ["S", "1c", "2/3", "1/3", 0.1236]], "relaxed_in": "r²SCAN", "starting_structure": "a calculated one from the Open Quantum Materials Database"}, "values": {"sites": {"Li1": {"Vzz_1e21_V_per_m2": -0.025, "asymmetry": 0.2, "isotope": "7Li", "quadrupole_coupling_size_MHz": 0.024, "highest_NQR_line_MHz": 0.012}, "Li2": {"Vzz_1e21_V_per_m2": -0.029, "asymmetry": 0.15, "isotope": "7Li", "quadrupole_coupling_size_MHz": 0.028, "highest_NQR_line_MHz": 0.014}, "V1": {"Vzz_1e21_V_per_m2": 3.62, "asymmetry": 0.54, "Vzz_axis": "at right angles to c", "isotope": "51V", "quadrupole_coupling_size_MHz": 4.55, "highest_NQR_line_MHz": 0.945}, "V2": {"Vzz_1e21_V_per_m2": 3.52, "asymmetry": 0.55, "Vzz_axis": "at right angles to c", "isotope": "51V", "quadrupole_coupling_size_MHz": 4.43, "highest_NQR_line_MHz": 0.919}, "Se1": {"Vzz_1e21_V_per_m2": -3.59, "asymmetry": 0.32}, "Se2": {"Vzz_1e21_V_per_m2": -4.56, "asymmetry": 0.29}, "Se3": {"Vzz_1e21_V_per_m2": -4.83, "asymmetry": 0.41}, "S": {"Vzz_1e21_V_per_m2": -2.89, "asymmetry": 0.3, "isotope": "33S", "quadrupole_coupling_size_MHz": 4.86, "highest_NQR_line_MHz": 2.46}}}, "ground_state": {"method": "r²SCAN", "program": "dft", "energy_above_hull_meV_per_atom": 59, "magnetic_order": "antiferromagnetic"}, "notes_on_the_results": {"notes": ["By Löwdin's projections, V1's d orbitals hold 3.78 electrons, and dxy + dx²−y² − (dxz + dyz)/2 − dz² is +0.15, with z along the axis of Vzz; V2's d orbitals hold 3.83 electrons, and dxy + dx²−y² − (dxz + dyz)/2 − dz² is +0.14, with z along the axis of Vzz. These counts move charge from anions to cations, so they compare only between sites with like neighbours, and to about 0.03 electron. A positive imbalance makes Vzz more positive, but uneven p orbitals, which aren't counted, often outweigh it.", "The remaining notes are on the crystal's structure and ground state.", "A non-collinear magnetic order, of which none was calculated, is likely to be lower.", "In its magnetic order, a distortion shifts atoms by up to 0.02 Å, which is averaged out in the structure that is given.", "Calculated moments can open a gap as narrow as this crystal's in one that is really a metal, as r²SCAN's do in TaSe₂, though a real gap may also be wider."]}, "run_times": {"this_property": ["r²SCAN single point with electric field gradients (32 atoms, 144 k-points, spin-polarised): 59 s on 16 vCPUs (AMD EPYC).", "r²SCAN single point (32 atoms, 144 k-points, spin-polarised): 72 s on 16 vCPUs (AMD EPYC).", "Together these used 35 vCPU-minutes."]}}